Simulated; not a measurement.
{"formula": "La5AgZn4", "space_group": "P4/mmm", "property": "surface energy and work function", "of": {"face": "(1 0 5)", "termination": "La5AgZn4, with La5AgZn4 at 2.66 Å beneath it as cut"}, "method": {"name": "r²SCAN on a slab", "program": "dft", "known_error": "In our r²SCAN tests on four faces of Fe and Ni, work functions were 0.25 to 1.0 eV too low, and Fe's mean surface energy matched measurement; other magnets' are untested."}, "notes": ["The slab was started in the crystal's magnetic order, and no other was tried at the face.", "The surface stress is rough: in our test on one face of a metal, it went from 0.8 to 1.9 N/m with the mesh and the thickness.", "The cut breaks 15.9 La–Zn (3.24 to 3.26 Å), 10.0 La–La (3.69 to 3.93 Å), 4.0 La–Ag (3.31 Å) and 1.0 Ag–Ag (3.77 Å) bonds per nm², for the two new faces together.", "The slab is bare and stoichiometric. A learned potential (PET-OMat) chose its cut and starting positions, from which r²SCAN relaxed it, with its middle held. A reconstruction may have been missed, and no other thickness was tried."], "caution": "The crystal's structure or ground state is in some doubt; see the notes after the results.", "values": {"surface_energy_J_per_m2": 0.86, "work_function_eV": 3.11, "tensile_surface_stress_averaged_over_directions_N_per_m": 0.7, "outer_atoms_move_out_from_slab_middle_A": {"La": -0.06, "Zn": -0.12, "Ag": -0.18}}, "structure": {"cell": {"a": 3.772, "c": 18.76}, "sites": [["La", "1a", 0, 0, 0], ["La", "2g", 0, 0, 0.1988], ["La", "2g", 0, 0, 0.3953], ["Ag", "1d", 0.5, 0.5, 0.5], ["Zn", "2h", 0.5, 0.5, 0.1], ["Zn", "2h", 0.5, 0.5, 0.2966]], "relaxed_in": "r²SCAN", "starting_structure": "a calculated one from the Alexandria database", "slab": {"atoms": 40, "thickness_A": 10.6, "surface_cell": {"a": 3.77, "b": 26.6, "gamma": 90.0}}}, "ground_state": {"method": "r²SCAN", "program": "dft", "energy_above_hull_meV_per_atom": 0, "magnetic_order": "ferrimagnetic", "kind_of_order_is_decided_in_this_method": false}, "notes_on_the_results": {"notes": ["The remaining notes are on the crystal's structure and ground state.", "The magnetic order is undecided, since the lowest states are too close to rank with confidence. DFT often gives a metal weak moments that the real one lacks, so this one's may not be real."]}, "run_times": {"this_property": ["The learned potential PET-OMat, first guess at the structure, which DFT may not use (10 atoms): 9 s on 4 vCPUs (Intel Xeon).", "The learned potential PET-OMat, screening and relaxations of candidate slabs, 3 runs (at most 96 atoms): from 20 s (1 face) to 1.8 min (15 faces) on 16 vCPUs, summing to 2.6 min.", "r²SCAN relaxation in a fixed cell, 6 runs (spin-polarised, cell with vacuum): from 28 s (10 atoms, 100 k-points, 4 steps) to 5.9 min (30 atoms, 20 k-points, 5 steps) on 16 vCPUs, summing to 20 min.", "r²SCAN single point, 9 runs (spin-polarised): from 25 s (10 atoms, 225 k-points, cell with vacuum) to 8.4 min (40 atoms, 45 k-points, cell with vacuum) on 16 vCPUs, summing to 26 min.", "Together these used 13 vCPU-hours.", "These runs were for 5 cuts of its faces together."]}}